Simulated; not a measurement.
{"formula": "C17H15NNiO5S", "space_group": "P-1", "property": "electric field gradients and quadrupole couplings", "method": {"name": "r²SCAN+rVV10", "program": "our DFT code", "known_error": "In our tests on 74 crystals, none a known magnet or with a U, 83 quadrupole couplings lay typically 10% from the measured ones, but small ones can be far off, and in four salts with nearly degenerate d orbitals Fe's Mössbauer splittings were mostly 1.6 to 3 times too large."}, "notes": ["The gradients are for atoms at rest. Vzz is the tensor's principal value of largest size. A coupling is the size of eQVzz/h, for the isotope's tabulated quadrupole moment Q (Stone, IAEA, INDC(NDS)-0833, 2021). A site's number counts its element's sites in the structure's order.", "The gradient at Ni is less sure than the known error says. In our repeats of gradients over 0.3 × 10²¹ V/m² that passed our other checks, our DFT code's and VASP's sizes differed by over a quarter at 17 of 48 sites of Ni and 12 of 44 of Ir, against 4% of all others.", "The gradients are those of the magnetic state, whose order, uneven filling of the orbitals or slight distortion can give a site a gradient or an asymmetry that the structure's symmetry forbids. Where it makes a site's atoms differ, the largest is given. An NQR line leaves out the hyperfine field of that order, which would split it.", "Our tests had no ²H, and no ¹⁴N in a molecule. Where water or a CH₃, NH₃ or NH₄ group turns, a measured coupling is an average, and can be far smaller.", "The remaining notes are on the crystal's structure and ground state.", "Without a U, the gap in r²SCAN+rVV10 of a compound with moments on an open d shell can be several times too narrow.", "r²SCAN+rVV10 can choose the wrong magnetic order, or give one to a crystal that really has none."], "caution": "Some of these results are doubtful; see the notes after them.", "structure": {"cell": {"a": 8.46, "b": 9.79, "c": 10.606, "alpha": 72.25, "beta": 82.23, "gamma": 72.42}, "sites": [["N", "2i", 0.089, 0.1809, 0.3843], ["H", "2i", 0.0294, 0.6233, 0.5689], ["H", "2i", 0.0458, 0.9566, 0.6365], ["H", "2i", 0.0235, 0.6524, 0.8583], ["H", "2i", 0.0726, 0.9699, 0.905], ["H", "2i", 0.1215, 0.2321, 0.9687], ["H", "2i", 0.111, 0.0708, 0.2383], ["H", "2i", 0.1678, 0.9528, 0.3992], ["H", "2i", 0.2363, 0.2841, 0.444], ["H", "2i", 0.3056, 0.4777, 0.8898], ["H", "2i", 0.3182, 0.7761, 1.0077], ["H", "2i", 0.3184, 0.0878, 0.472], ["H", "2i", 0.3247, 0.209, 0.3095], ["H", "2i", 0.373, 0.9514, 0.222], ["H", "2i", 0.4363, 0.4166, 0.1063], ["H", "2i", 0.4012, 0.1852, 0.0549], ["Ni", "2i", 0.3814, 0.582, 0.5472], ["C", "2i", -0.0019, 0.3076, 0.9525], ["C", "2i", 0.0481, 0.7161, 0.5964], ["C", "2i", 0.0749, 0.662, 0.1675], ["C", "2i", 0.0845, 0.6271, 0.9495], ["C", "2i", 0.0802, 0.0539, 0.3445], ["C", "2i", 0.1947, 0.9878, 0.88], ["C", "2i", 0.2094, 0.1216, 0.7894], ["C", "2i", 0.2345, 0.5595, 0.1875], ["C", "2i", 0.2417, 0.5267, -0.0319], ["C", "2i", 0.2516, 0.1913, 0.4031], ["C", "2i", 0.3136, 0.493, 0.0874], ["C", "2i", 0.3331, 0.8781, 0.9368], ["C", "2i", 0.3293, 0.5256, 0.3065], ["C", "2i", 0.3678, 0.1424, 0.7519], ["C", "2i", 0.4017, 0.2795, 0.6557], ["C", "2i", 0.4899, 0.8996, 0.9007], ["C", "2i", 0.5063, 0.0297, 0.8079], ["O", "2i", 0.19, 0.7237, 0.608], ["O", "2i", 0.258, 0.5845, 0.3979], ["O", "2i", 0.31, 0.4054, 0.6626], ["O", "2i", 0.4733, 0.7428, 0.4233], ["O", "2i", 0.4761, 0.442, 0.3092], ["S", "2i", 0.0274, 0.2484, 0.7106]], "relaxed_in": "r²SCAN+rVV10", "starting_structure": "a measured one from the Crystallography Open Database"}, "values": {"sites": {"N": {"Vzz_1e21_V_per_m2": -7.26, "asymmetry": 0.08, "Vzz_axis": "at 90° to its shortest bond (to C)", "isotope": "14N", "quadrupole_coupling_size_MHz": 3.59, "highest_NQR_line_MHz": 2.77}, "H1": {"Vzz_1e21_V_per_m2": 2.57, "asymmetry": 0.09, "isotope": "2H", "quadrupole_coupling_size_MHz": 0.177, "highest_NQR_line_MHz": 0.137}, "H2": {"Vzz_1e21_V_per_m2": 2.78, "asymmetry": 0.06, "isotope": "2H", "quadrupole_coupling_size_MHz": 0.192, "highest_NQR_line_MHz": 0.147}, "H3": {"Vzz_1e21_V_per_m2": 2.91, "asymmetry": 0.05, "isotope": "2H", "quadrupole_coupling_size_MHz": 0.201, "highest_NQR_line_MHz": 0.154}, "H4": {"Vzz_1e21_V_per_m2": 2.88, "asymmetry": 0.05, "isotope": "2H", "quadrupole_coupling_size_MHz": 0.199, "highest_NQR_line_MHz": 0.152}, "H5": {"Vzz_1e21_V_per_m2": 2.9, "asymmetry": 0.08, "isotope": "2H", "quadrupole_coupling_size_MHz": 0.2, "highest_NQR_line_MHz": 0.154}, "H6": {"Vzz_1e21_V_per_m2": 2.75, "asymmetry": 0.06, "isotope": "2H", "quadrupole_coupling_size_MHz": 0.19, "highest_NQR_line_MHz": 0.145}, "H7": {"Vzz_1e21_V_per_m2": 2.65, "asymmetry": 0.07, "isotope": "2H", "quadrupole_coupling_size_MHz": 0.183, "highest_NQR_line_MHz": 0.141}, "H8": {"Vzz_1e21_V_per_m2": 2.75, "asymmetry": 0.07, "isotope": "2H", "quadrupole_coupling_size_MHz": 0.19, "highest_NQR_line_MHz": 0.146}, "H9": {"Vzz_1e21_V_per_m2": 2.82, "asymmetry": 0.07, "isotope": "2H", "quadrupole_coupling_size_MHz": 0.195, "highest_NQR_line_MHz": 0.149}, "H10": {"Vzz_1e21_V_per_m2": 2.86, "asymmetry": 0.06, "isotope": "2H", "quadrupole_coupling_size_MHz": 0.198, "highest_NQR_line_MHz": 0.151}, "H11": {"Vzz_1e21_V_per_m2": 2.71, "asymmetry": 0.07, "isotope": "2H", "quadrupole_coupling_size_MHz": 0.187, "highest_NQR_line_MHz": 0.144}, "H12": {"Vzz_1e21_V_per_m2": 2.72, "asymmetry": 0.07, "isotope": "2H", "quadrupole_coupling_size_MHz": 0.188, "highest_NQR_line_MHz": 0.144}, "H13": {"Vzz_1e21_V_per_m2": 2.9, "asymmetry": 0.06, "isotope": "2H", "quadrupole_coupling_size_MHz": 0.201, "highest_NQR_line_MHz": 0.154}, "H14": {"Vzz_1e21_V_per_m2": 2.83, "asymmetry": 0.04, "isotope": "2H", "quadrupole_coupling_size_MHz": 0.195, "highest_NQR_line_MHz": 0.148}, "H15": {"Vzz_1e21_V_per_m2": 2.88, "asymmetry": 0.06, "isotope": "2H", "quadrupole_coupling_size_MHz": 0.199, "highest_NQR_line_MHz": 0.152}, "Ni": {"Vzz_1e21_V_per_m2": 9.27, "asymmetry": 0.02, "isotope": "61Ni", "quadrupole_coupling_size_MHz": 36.3, "highest_NQR_line_MHz": 18.1}, "C1": {"Vzz_1e21_V_per_m2": 2.21, "asymmetry": 0.35}, "C2": {"Vzz_1e21_V_per_m2": 3.52, "asymmetry": 0.63}, "C3": {"Vzz_1e21_V_per_m2": -2.65, "asymmetry": 0.49}, "C4": {"Vzz_1e21_V_per_m2": 3.35, "asymmetry": 0.15}, "C5": {"Vzz_1e21_V_per_m2": 3.34, "asymmetry": 0.26}, "C6": {"Vzz_1e21_V_per_m2": 2.95, "asymmetry": 0.19}, "C7": {"Vzz_1e21_V_per_m2": -2.22, "asymmetry": 0.49}, "C8": {"Vzz_1e21_V_per_m2": 1.48, "asymmetry": 0.69}, "C9": {"Vzz_1e21_V_per_m2": 2.86, "asymmetry": 0.03}, "C10": {"Vzz_1e21_V_per_m2": 3.41, "asymmetry": 0.05}, "C11": {"Vzz_1e21_V_per_m2": 3.42, "asymmetry": 0.21}, "C12": {"Vzz_1e21_V_per_m2": 3.28, "asymmetry": 0.03}, "C13": {"Vzz_1e21_V_per_m2": 3.34, "asymmetry": 0.49}, "C14": {"Vzz_1e21_V_per_m2": 2.38, "asymmetry": 0.39}, "C15": {"Vzz_1e21_V_per_m2": 3.41, "asymmetry": 0.38}, "C16": {"Vzz_1e21_V_per_m2": 3.03, "asymmetry": 0.18}, "C17": {"Vzz_1e21_V_per_m2": 3.06, "asymmetry": 0.17}, "O1": {"Vzz_1e21_V_per_m2": -10.3, "asymmetry": 0.94, "isotope": "17O", "quadrupole_coupling_size_MHz": 6.39, "highest_NQR_line_MHz": 1.71}, "O2": {"Vzz_1e21_V_per_m2": 9.95, "asymmetry": 0.95, "isotope": "17O", "quadrupole_coupling_size_MHz": 6.16, "highest_NQR_line_MHz": 1.64}, "O3": {"Vzz_1e21_V_per_m2": -9.87, "asymmetry": 0.95, "isotope": "17O", "quadrupole_coupling_size_MHz": 6.11, "highest_NQR_line_MHz": 1.63}, "O4": {"Vzz_1e21_V_per_m2": -10.3, "asymmetry": 0.97, "isotope": "17O", "quadrupole_coupling_size_MHz": 6.37, "highest_NQR_line_MHz": 1.69}, "O5": {"Vzz_1e21_V_per_m2": 10.1, "asymmetry": 0.99, "isotope": "17O", "quadrupole_coupling_size_MHz": 6.26, "highest_NQR_line_MHz": 1.66}, "S": {"Vzz_1e21_V_per_m2": -24.1, "asymmetry": 0.78, "isotope": "33S", "quadrupole_coupling_size_MHz": 40.4, "highest_NQR_line_MHz": 22.2}}}, "ground_state": {"method": "r²SCAN+rVV10", "program": "our DFT code", "energy_above_hull_meV_per_atom": 205, "magnetic_order": "antiferromagnetic"}, "notes_on_the_results": {"notes": ["By Löwdin's projections, N's p orbital along the axis of Vzz holds 1.53 electrons, and the two across it 1.18 each on average. These counts move charge from anions to cations, so they compare only between sites with like neighbours, and to about 0.03 electron. In our tests such counts followed large changes of a gradient, but not always those of about 10%.", "Where the asymmetry is near 1, Vzz's sign and axis say little.", "The remaining notes are on the crystal's structure and ground state.", "Its volume ends 8% smaller and its cell's b ends 7% shorter than in the measured structure from which it began. The calculation leaves out thermal and zero-point expansion."]}, "run_times": {"this_property": ["Our DFT code, r²SCAN+rVV10 single point with electric field gradients (80 atoms, 60 k-points, spin-polarised): 4.6 min on 16 vCPUs (AMD EPYC).", "Our DFT code, r²SCAN+rVV10 single point (80 atoms, 60 k-points, spin-polarised): 6.0 min on 16 vCPUs (AMD EPYC).", "Together these used 2.8 vCPU-hours."]}}